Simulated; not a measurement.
{"formula": "Gd3Bi2O8", "space_group": "Cm", "property": "lattice thermal conductivity", "of": {"temperature_K": 300}, "method": {"name": "harmonic phonons by finite displacements in r²SCAN", "program": "Our DFT code for the forces and phonopy 4.13 for the interpolation, with our own scripts for the force constants and sums", "known_error": "In our tests of r²SCAN, 11 of 136 crystals with a measured structure had an imaginary mode, and in 7 crystals whose lowest mode was at 20i to 73i cm⁻¹, VASP's lay within 9 cm⁻¹ of it."}, "notes": ["Its magnetic state has less symmetry than its space group, as has any distortion that comes with it, which can split modes, and where it makes two kinds of one named point, the softer is listed.", "r²SCAN can invent an imaginary mode in a magnetic metal: in our test it gave a stable ferromagnet (hcp Co) a large one, in two programs.", "The k-points can move a metal's low modes far: in our tests a denser mesh raised one by half in one metal, and made a large imaginary one real in another.", "Wavevectors q are in the reciprocal axes of the conventional cell.", "The vibrations are calculated without spin–orbit coupling, which can shift them with such heavy atoms.", "The remaining notes are on the crystal's structure and ground state.", "r²SCAN can choose the wrong magnetic order, or give one to a crystal that really has none."], "caution": "Some of these results are doubtful; see the notes after them.", "structure": {"cell": {"a": 13.106, "b": 3.735, "c": 9.614, "beta": 120.55}, "sites": [["Gd", "2a", 0, 0, 0], ["Gd", "2a", 0.1675, 0, 0.7516], ["Gd", "2a", 0.5544, 0, 0.374], ["Bi", "2a", 0.3813, 0, 0.6203], ["Bi", "2a", 0.7773, 0, 0.1812], ["O", "2a", 0.1714, 0, 0.5049], ["O", "2a", 0.1973, 0, 0.0166], ["O", "2a", 0.3558, 0, 0.3378], ["O", "2a", 0.3719, 0, 0.8584], ["O", "2a", 0.5814, 0, 0.6367], ["O", "2a", 0.6045, 0, 0.1678], ["O", "2a", 0.9485, 0, 0.1954], ["O", "2a", 0.9749, 0, 0.7411]], "relaxed_in": "r²SCAN", "starting_structure": "a calculated one from the Materials Project"}, "values": {"conductivity_W_per_m_K": null}, "ground_state": {"method": "r²SCAN", "program": "our DFT code", "energy_above_hull_meV_per_atom": 98, "magnetic_order": "antiferromagnetic"}, "notes_on_the_results": {"notes": ["No conductivity was calculated, since the Boltzmann equation needs every phonon to be real.", "With so small a gap the electrons are smeared by 0.15 eV, as a metal's are, which can put some of them across it.", "There are imaginary modes at 4 of the 8 wavevectors that were calculated. The lowest calculated mode is 422i cm⁻¹ at q = (1/2, 1/2, 0). It has 99% of its kinetic energy on O. O moves furthest. So the crystal, as calculated, would distort at 0 K.", "The remaining notes are on the crystal's structure and ground state.", "The ground state's band edges weren't searched for again with spin–orbit coupling, so its gap with that may be too wide.", "In r²SCAN, a gap as narrow as this crystal's is often half the real one, or less."]}, "run_times": {"this_property": ["Our DFT code, r²SCAN single point, 352 runs (spin-polarised): from 49 s (26 atoms, 120 k-points) to 9.4 min (52 atoms, 60 k-points) on 16 vCPUs, summing to 17 h.", "phonopy, phonon spectrum and thermal properties from given force constants (13 atoms): 3 s on 4 vCPUs (AMD EPYC).", "phonopy, phonon density of states from given force constants (13 atoms): 2 s on 4 vCPUs (AMD EPYC).", "Together these used 271 vCPU-hours."]}}